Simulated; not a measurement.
{"formula": "Cu3Si2", "space_group": "R-3m", "property": "plasma frequency and Fermi velocity", "method": {"name": "r²SCAN", "program": "The DFT code and BoltzTraP2 26.3.1", "known_error": "In our tests on 28 metals, its plasma frequencies missed the measured ones by 13% in the median and were mostly too high, most of all in the magnets Fe and FeSn, at 1.7 and 2.6 times the measured."}, "notes": ["BoltzTraP2 interpolated the bands from 1064 irreducible k-points. The sums over the Fermi surface are at 300 K, without spin–orbit coupling. The plasma frequency is Drude's, unscreened. All electrons are taken to have one mean free path λ, which isn't calculated. Correlations that make electrons heavier are left out."], "structure": {"cell": {"a": 2.68, "c": 29.414}, "sites": [["Cu", "3a", 0, 0, 0], ["Cu", "6c", 0, 0, 0.2012], ["Si", "6c", 0, 0, 0.4006]], "relaxed_in": "r²SCAN", "starting_structure": "a calculated one from the Alexandria database"}, "values": {"plasma_frequency_eV": 6.95, "rms_fermi_velocity_1e5_m_per_s": 9.44, "resistivity_times_mean_free_path_1e-16_ohm_m2": 10.3, "lowest_plasma_frequency_eV": 4.99, "highest_plasma_frequency_eV": 7.75, "resistivity_times_mean_free_path_along_best_axis_1e-16_ohm_m2": 8.67, "resistivity_times_mean_free_path_along_worst_axis_1e-16_ohm_m2": 16.4}, "ground_state": {"method": "r²SCAN", "program": "dft", "energy_above_hull_meV_per_atom": 184, "magnetic_order": "none"}, "notes_on_the_results": {"notes": ["The plasma frequency is 7.75 eV in the ab plane and 4.99 along c, with a root mean square of 6.95. On their own k-mesh, these sums have 0.25 states per eV and atom at the Fermi level.", "The resistivity times λ is 8.67 × 10⁻¹⁶ Ω m² in the ab plane and 16.4 along c, with a harmonic mean of 10.3."]}, "run_times": {"this_property": ["r²SCAN single point with band energies, 4 runs (5 atoms, 1,024 k-points): from 11 s (bands at 320 k-points) to 18 s (bands at 338 k-points) on 4 vCPUs (AMD EPYC), summing to 55 s.", "r²SCAN single point with band energies (5 atoms, 1,024 k-points, bands at 1,064 k-points): 11 s on 16 vCPUs (AMD EPYC).", "BoltzTraP2, band interpolation and Boltzmann transport, 3 runs (5 atoms, 4 bands): from 10 s (338 irreducible k-points) to 14 s (1,064 irreducible k-points) on 4 vCPUs (AMD EPYC), summing to 35 s.", "Together these used 8.9 vCPU-minutes."]}}